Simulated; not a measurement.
{"formula": "Nb14AlSn", "space_group": "P4/mmm", "property": "optical response and colour of a metal", "method": {"name": "r²SCAN", "program": "dft", "known_error": "In our tests on 21 metals, its reflectance near 633 nm missed the measured one by 4 percentage points in the median, but by 19 to 28 in copper, TiN and AuAl₂, and in an earlier test by 38 in VN."}, "notes": ["The spectrum is that of independent particles, without local fields or spin–orbit coupling. The free electrons' damping isn't calculated, but taken as 0.1 eV. The transitions between bands are smeared by 0.1 eV, and their lifetimes, which would smooth peaks and dips, are left out.", "A reflectance is a flat surface's at normal incidence, and the colour is that of its mirror reflection in daylight. They and ε are means over polarisations. The film is free-standing and has that mean ε, and the sunlight is AM1.5G. The sphere is far smaller than the wavelength, and a value for a range is a mean over photon energy.", "The lowest plasmon is taken as the first energy at which ε₁ rises through zero with an ε₂ under 2, or under 5 if that zero is sharp. The strongest peak of energy loss can lie far higher. Over 8 eV ε₁ often grazes zero, so the plasmon can be many eV wide, and another zero could have counted. Its energy hasn't been tested against measurement."], "values": {"unscreened_plasma_energy_of_free_electrons_eV": 4.64, "least_unscreened_plasma_energy_over_polarisations_eV": 4.51, "polarisation_of_plasmon_and_onset": "none, as they are those of the mean ε", "lowest_plasmon_eV": 20.46, "interband_onset_eV": null, "reflectance_percent": {"450 nm": 53, "550 nm": 58, "633 nm": 64, "650 nm": 64}, "permittivity_at_633_nm": {"ε1": -7.7, "ε2": 25}, "interband_ε2": {"0.5 eV": 81, "0.75 eV": 52, "1 eV": 54, "1.25 eV": 50, "1.5 eV": 37, "2 eV": 24, "3 eV": 19, "5 eV": 16}, "plasmonic_quality_−ε1/ε2_at_633_nm": 0.3, "colour_CIELAB": {"L*": 81, "a*": 3, "b*": 6, "C*": 6}, "sunlight_absorbed_by_an_opaque_piece_percent": 35, "daylight_through_a_10_nm_film_percent": 20, "width_of_hyperbolic_range_eV": 0.0, "absorption_of_a_small_sphere_in_water_um2_per_um3": {"400 to 700 nm": 13, "700 to 1350 nm": 3.3}, "mean_interband_ε2_from_800_to_2500_nm": 52}, "structure": {"cell": {"a": 6.632, "c": 6.597}, "sites": [["Nb", "1a", 0, 0, 0], ["Nb", "1c", 0.5, 0.5, 0], ["Nb", "2e", 0, 0.5, 0.5], ["Nb", "2f", 0, 0.5, 0], ["Nb", "8r", 0.2464, 0.2464, 0.2402], ["Al", "1b", 0, 0, 0.5], ["Sn", "1d", 0.5, 0.5, 0.5]], "relaxed_in": "r²SCAN", "starting_structure": "a calculated one from the Alexandria database"}, "ground_state": {"method": "r²SCAN", "program": "dft", "energy_above_hull_meV_per_atom": 55, "magnetic_order": "none"}, "notes_on_the_results": {"notes": ["The free electrons' plasma energy is 4.64 eV (4.5 across c and 4.9 along c). The mean ε₁ first rises through zero at 2.83 eV, but with an ε₂ of 19 that is too damped to count as a plasmon. The lowest zero that is sharp, or has little loss, is the plasmon at 20.46 eV.", "The mean ε₂ of the transitions between bands is already over 1 at 0.3 eV, the lowest energy that is looked at, so no onset is given. A clear window, in which it stays under 1 just above the plasmon, is looked for only where the plasmon lies under 5 eV.", "At 633 nm, depending on the polarisation, it reflects 62% across c and 67% along c, a contrast of 5 points.", "The absorption of a small sphere of it in water has no strong, clear peak between 0.5 and 5 eV, but rises to 33 μm² per μm³ by 5 eV. The sphere's plasmon needs ε₁ near −3.5 and a small ε₂.", "From 3.93 eV to 4.25 eV, ε₁ is negative for one polarisation and positive for another, and that is the widest of several such stretches. But to count as hyperbolic it has to be larger in size than ε₂ in both, and no such range is 0.05 eV wide. Within that stretch it comes nearest at 4.15 eV, where ε is −1.0 + 18i across c and 0.98 + 17i along c."]}, "run_times": {"this_property": ["r²SCAN single point with independent-particle optics (16 atoms, 200 k-points, 100-point k-mesh for the optics, 258 bands, k·p interpolation between the k-points): 3.6 min on 4 vCPUs (Intel Xeon)."]}}